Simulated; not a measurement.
{"formula": "CuGaSe2", "space_group": "I-42d", "property": "the electronic and static permittivities, Born charges and optical vibrations at Γ", "method": {"name": "the dielectric response, starting from the crystal as relaxed in r²SCAN", "program": "our DFT code", "as_run": ["Our DFT code calculated the response to a field and the vibrations at Γ by perturbation theory in r²SCAN, for the relaxed crystal. The k-mesh may be coarse for the vibrations. It wasn't refined further, since a small error in their forces would change the static permittivity by under 4%."], "in_general": "Perturbation theory gives the electronic permittivity and, except in most magnets, the Born charges. Where it can't take the ground state's functional, another stands in. Harmonic vibrations give the ions' part. Against measurements, r²SCAN's electronic permittivity was typically 5% off (HSE06's 2%), at worst 31% high or 66% low, and the top frequency 3%. Across 120 crystals, r²SCAN's static permittivity was typically 4% off below 20, and 21% above. Our DFT code gives the electrons' response and force constants. A repeat uses VASP. Our own scripts take slopes where runs give only forces or Berry phases, impose symmetry and sum rules, find the modes, and apply Gonze and Lee's formulas.", "caveats": ["In our tests r²SCAN's ε∞ was 7% above measurement in GaAs, but 29% in Cu₂O, whose band edge has d states."]}, "notes": ["Our DFT code calculated the response to a field and the vibrations at Γ by perturbation theory in r²SCAN, for the relaxed crystal. The k-mesh may be coarse for the vibrations. It wasn't refined further, since a small error in their forces would change the static permittivity by under 4%."], "caution": "Some of these results are doubtful; see the notes after them.", "values": {"electronic_permittivity": null, "static_permittivity": null, "refractive_index": null, "birefringence": null, "lowest_optical_vibration_at_Γ_in_cm⁻¹": null, "highest_vibration_at_Γ_without_the_longitudinal_shift_in_cm⁻¹": null, "highest_vibration_at_Γ_with_the_longitudinal_shift_in_cm⁻¹": null}, "structure": {"cell": {"a": 5.608, "c": 11.097}, "sites": [["Cu", "4a", 0, 0, 0], ["Ga", "4b", 0, 0, 0.5], ["Se", "8d", 0.2464, 0.25, 0.125]], "relaxed_in": "r²SCAN", "starting_structure": "a measured one from the Crystallography Open Database"}, "notes_on_the_results": {"notes": ["This tool's values are printed only as calculated, and are too unsure to count as results. The response to a field didn't converge with the k-points. Our DFT code puts the error of ε∞ at 0.76.", "Electronic permittivity ε∞, with the ions held: 9.55 in the plane of a and b and 9.72 along c, with a mean of 9.61. Well below the gap and above the vibrations, the mean gives a refractive index of 3.100, and the birefringence is 0.027, with the higher index for a field along c. In r²SCAN, whose gaps are usually too narrow, the least direct gap is only 0.57 eV, so the index and the figures that follow from it may be too large. In our tests r²SCAN's ε∞ was 7% above measurement in GaAs, but 29% in Cu₂O, whose band edge has d states.", "Born charges in e, as means over directions: Cu +0.89, Ga +2.68, Se −1.78 (principal values −2.67, −1.48 and −1.20).", "Static permittivity, with the ions free and the cell held: 11.7 in the plane of a and b and 12.6 along c, with a mean of 12.0. Of the 2.37 that the ions add to the mean, 0.57 comes from the vibration at 236 cm⁻¹ (kinetic energy 55% Se and 45% Ga), 0.54 from that at 241 cm⁻¹ (61% Ga and 39% Se) and 0.51 from that at 240 cm⁻¹ (61% Se and 39% Ga). The lowest vibration that adds 0.1 or more is at 189 cm⁻¹ (56% Se and 37% Cu), and adds 0.38. The polar vibrations' mean frequency, weighted by what each adds and taken over inverse squares, is 219 cm⁻¹. That leaves out those under 154 cm⁻¹, which together add only 0.06.", "Optical vibrations at Γ, without the longitudinal shift, in cm⁻¹: 66* (×2), 83*, 92, 96* (×2), 154* (×2), 174, 180, 182, 189*, 191* (×2), 201, 236* (×2), 240*, 241* (×2), 245. Those marked * are infrared-active. The lowest one's kinetic energy is 54% Cu and 37% Se, and the highest one's 55% Ga and 45% Se. With the field that a long polar wave brings, the highest frequency in any direction is 261 cm⁻¹, and that vibration's kinetic energy is 54% Se and 46% Ga."], "on_the_method": {"caveats": ["This tool's values are printed only as calculated, and are too unsure to count as results.", "In r²SCAN, whose gaps are usually too narrow, the least direct gap is only 0.57 eV, so the index and the figures that follow from it may be too large."]}}, "run_times": {"this_calculation": ["Our DFT code, r²SCAN DFPT Γ-point phonons, permittivity and Born charges with their ground state (8 atoms, 245 k-points, 672-point k-mesh for the field's response in a reduced basis): 9.4 min on 16 vCPUs (AMD EPYC).", "Our DFT code, r²SCAN DFPT permittivity and Born charges with their ground state (8 atoms, 864 k-points, 1,728-point k-mesh for the field's response in a reduced basis): 8.6 min on 16 vCPUs (AMD EPYC).", "Together these used 4.8 vCPU-hours."]}}